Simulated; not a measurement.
{"formula": "C7H10N2", "space_group": "P2_1/c", "property": "point defect", "of": {"defect": "H vacancy", "site_is_one_of": [["H", "4e", 0.0128, 0.1514, 0.2725], ["H", "4e", 0.0668, 0.5631, 0.5649], ["H", "4e", 0.0918, 0.1404, 0.4708], ["H", "4e", 0.1188, 0.1848, 0.8219], ["H", "4e", 0.2141, 0.7507, 0.4128], ["H", "4e", 0.2768, 0.2417, 0.4961], ["H", "4e", 0.42, 0.7313, 0.5022], ["H", "4e", 0.4022, 0.1302, 0.5095], ["H", "4e", 0.4397, 0.0987, 0.8167], ["H", "4e", 0.4671, 0.5905, 0.208]]}, "method": {"name": "DD-RSH-CAM supercell at one k-point, with the atoms held where r²SCAN+rVV10 left them after a search in PBEsol, and corrected for its size", "program": "VASP 6.6.1, with our DFT code for the band gap and the permittivities, and pydefect 0.10.1 for the correction"}, "notes": ["Only the nearest neighbours are listed, so longer bonds may be left out.", "The study in r²SCAN has these doubts, which the hybrid hasn't tested. A second hole may bond the N that has lost its H to a neighbouring anion, and the search began from few such forms, if any. In our runs in r²SCAN, over fifteen H vacancies on O or N relaxed to such a bond, and most of those were positive up to 1 or 2 eV above the valence-band top. So here a stable positive charge may be missing, or its level too low.", "The remaining notes are on the crystal's structure and ground state.", "In a crystal of molecules, the gap in r²SCAN+rVV10 was typically 35 to 45% narrower than by G₀W₀ in our tests."], "caution": "Some of these results are doubtful; see the notes after them.", "structure": {"cell": {"a": 11.506, "b": 7.467, "c": 7.603, "beta": 89.79}, "sites": [["C", "4e", 0.0984, 0.1721, 0.3302], ["C", "4e", 0.1572, 0.5563, 0.6036], ["C", "4e", 0.1883, 0.0594, 0.2398], ["C", "4e", 0.2391, 0.6629, 0.5196], ["C", "4e", 0.3046, 0.0664, 0.2939], ["C", "4e", 0.3546, 0.6537, 0.5717], ["C", "4e", 0.3886, 0.5401, 0.7077], ["H", "4e", 0.0128, 0.1514, 0.2725], ["H", "4e", 0.0668, 0.5631, 0.5649], ["H", "4e", 0.0918, 0.1404, 0.4708], ["H", "4e", 0.1188, 0.1848, 0.8219], ["H", "4e", 0.2141, 0.7507, 0.4128], ["H", "4e", 0.2768, 0.2417, 0.4961], ["H", "4e", 0.42, 0.7313, 0.5022], ["H", "4e", 0.4022, 0.1302, 0.5095], ["H", "4e", 0.4397, 0.0987, 0.8167], ["H", "4e", 0.4671, 0.5905, 0.208], ["N", "4e", 0.3414, 0.1824, 0.4266], ["N", "4e", 0.504, 0.5351, 0.7665]], "relaxed_in": "r²SCAN+rVV10", "starting_structure": "a measured one from the Crystallography Open Database"}, "values": {"host_band_gap_eV": 6.05, "stable_charges": [1, 0, -1], "further_charges_may_be_stable": true, "transition_levels": [{"charges": "+1/0", "above_valence_band_eV": 0.22, "below_conduction_band_eV": 5.82}, {"charges": "0/-1", "above_valence_band_eV": 2.98, "below_conduction_band_eV": 3.07}]}, "ground_state": {"method": "r²SCAN+rVV10", "program": "our DFT code", "energy_above_hull_meV_per_atom": 105, "magnetic_order": "none"}, "notes_on_the_results": {"notes": ["Charges from +3 to −1 were calculated, in a supercell of 152 atoms whose images lie 10.7 Å apart. There, at one mean-value k-point, away from Γ, VASP relaxed eleven defect structures with PBEsol, and then, with r²SCAN+rVV10, the best at each charge that the defect held. A relaxation stops, often at its first step in the second functional, once it is predicted to gain under 4 meV more in the first or 8 meV in the second, and that gain is counted. One that runs out of steps may have up to 50 meV left. The size correction (after Kumagai and Oba) uses a static permittivity of 2.9 to 3.8 by axis. Of the ten sites that H has, only three were calculated.", "VASP then ran DD-RSH-CAM on three of the defect's structures and on the perfect cell, with the atoms held. Those are the states that were stable in r²SCAN or might become so, and the hybrid hasn't tested any other charge. The valence-band top is the perfect cell's highest level, moved by r²SCAN's step from its k-point to the true top, and the gap of 6.0 eV is DD-RSH-CAM's by our DFT code. DD-RSH-CAM's share of exact exchange falls from 100% at short range to 35% at long range, which is the inverse of the crystal's electronic permittivity, and is half way between at 0.4 Å.", "As the Fermi level rises through the gap, the defect's charge goes from +1 to 0, then −1. (+1/0) lies 0.22 eV above the valence-band top and 5.82 eV below the conduction-band bottom. (0/−1) lies 2.98 eV above the valence-band top and 3.07 eV below the conduction-band bottom.", "Counting from the valence-band top, the study from r²SCAN+rVV10's energies, in HSE06's gap of 4.3 eV, has (0/−1) at 1.89 eV. That puts (0/−1) 2.41 eV below HSE06's conduction-band bottom.", "At a charge of +1, its nearest N (at first 1.02 Å away) moves about 0.05 Å outwards. At a charge of 0, with one unpaired electron and 34% of the atoms' spin on one N, its nearest N (at first 1.02 Å away) moves about 0.15 Å outwards. At a charge of −1, one H atom nearby moves 1.3 Å, to lie between two empty sites, and then has 1 N at 1.04 Å.", "At a charge of +1, DD-RSH-CAM leaves a force of 2.4 eV/Å, net of any in the perfect cell, on an atom, so that state might gain up to some tenths of an eV by relaxing.", "It didn't settle on every site, so a lower one may have been missed.", "In the study in r²SCAN, the last hole at a charge of +1 is bound hardly more deeply, if at all, than one that traps itself in the perfect crystal, which gains 0.33 eV with its self-interaction avoided. So it may belong or pass to the host, and that charge may not be stable.", "The remaining notes are on the crystal's structure and ground state.", "Its volume ends 8% smaller than in the measured structure from which it began. The calculation leaves out thermal and zero-point expansion."], "on_the_method": {"known_error": "This sort of defect wasn't checked systematically, but donors' levels deeper than 0.1 eV were 0.4 eV from measured ones on average, and anion vacancies' 0.2 eV."}}, "run_times": {"this_property": ["Our DFT code, r²SCAN DFPT permittivity and Born charges with their ground state (76 atoms, 18 k-points, further k-points of its own for the field's response): 24 s on 16 vCPUs (Intel Xeon).", "Our DFT code, RPA@r²SCAN dielectric matrix at one q-point with its ground state (76 atoms, 2 k-points, 2,725 empty bands, 100 eV screening cutoff): 7.2 min on 16 vCPUs (Intel Xeon).", "Our DFT code, DD-RSH-CAM single point (76 atoms, 8 k-points): 2.1 min on 16 vCPUs (Intel Xeon).", "Our DFT code, DD-RSH-CAM's screened stand-in single point with band energies (76 atoms, 8 k-points, bands at 2 k-points): 2.1 min on 16 vCPUs (AMD EPYC).", "Our DFT code, r²SCAN single point, 2 runs (76 atoms): 11 s (18 k-points) and 16 s (75 k-points) on 16 vCPUs.", "Our DFT code, r²SCAN single point with band energies, 3 runs (76 atoms): from 22 s (32 k-points, bands at 4 k-points) to 40 s (18 k-points, bands at 67 k-points) on 16 vCPUs (Intel Xeon), summing to 86 s.", "Our DFT code, HSE06 single point with band energies (76 atoms, 8 k-points, bands at 2 k-points): 3.9 min on 16 vCPUs (Intel Xeon).", "Our DFT code, r²SCAN DFPT Γ-point phonons, permittivity and Born charges with their ground state (76 atoms, 18 k-points, further k-points of its own for the field's response): 2.0 min on 16 vCPUs (AMD EPYC).", "pydefect, finite-size charge corrections, 11 runs: 2 to 3 s each on 4 vCPUs (Intel Xeon), summing to 25 s.", "Its runs, timed or not, include those on the perfect crystal, and the semilocal search for the defect's structures."]}}